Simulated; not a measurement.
{"formula": "AgMgCrF6", "space_group": "P-31c", "property": "relaxed structure and formation energy", "method": {"name": "r²SCAN+U (U = 1 eV on Cr)", "program": "dft", "known_error": "On oxides and halides with a U in our tests, it missed measured formation enthalpies by 0.03 eV per atom and volumes by 1% on average. Its competing phases and elements may have used any of our builds. Put on one zero, their energies agreed within 0.13 meV per atom in nine of ten, but about one magnetic run in fifty ended in another state."}, "notes": ["A learned potential took the relaxation's first steps, and DFT finished it. No distortion of lower symmetry was looked for, except any that an order of spins or orbitals brings, so the crystal may be unstable against one.", "The hull is built from a list of measured and predicted phases of these elements, in the same method. Most of those were relaxed by a learned potential and then loosely by DFT, which in a few left the potential's cell as it was.", "The energies of the metals with a U, and of O₂, F₂ and Cl₂, each have a shift that is fitted to measured formation enthalpies.", "In our tests on fluorides of Cr and Co, the method favoured the metal's higher valence by about 0.2 eV per metal atom, which bears on the energy above the hull.", "The formation energy is relative to fcc Ag, hcp Mg, Cr's fitted energy and F₂'s fitted energy.", "Our list of phases has no other structure of this formula, so none was compared.", "In our tests on five chlorides and bromides, the gap in r²SCAN with a U was up to 1.5 eV too narrow. We have tested no fluoride, whose gap may be several eV too narrow.", "r²SCAN+U can choose the wrong magnetic order, or give one to a crystal that really has none."], "caution": "Some of these results are doubtful; see the notes after them.", "structure": {"cell": {"a": 5.214, "c": 10.305}, "sites": [["Ag", "2b", 0, 0, 0], ["Mg", "2c", "1/3", "2/3", 0.25], ["Cr", "2d", "2/3", "1/3", 0.25], ["F", "12i", 0.0106, 0.3743, 0.6487]], "relaxed_in": "r²SCAN+U (U = 1 eV on Cr)", "before_relaxation": {"source": "a calculated one from the Alexandria database", "space_group": "P-31c", "cell": {"a": 5.321, "c": 10.461}, "sites": [["Ag", "2b", 0, 0, 0], ["Mg", "2c", "1/3", "2/3", 0.25], ["Cr", "2d", "2/3", "1/3", 0.25], ["F", "12i", 0.0094, 0.3747, 0.6489]]}}, "values": {"formation_energy_eV_per_atom": -2.884, "energy_above_hull_meV_per_atom": 32, "band_gap_eV": 3.28, "gap_is_direct": false, "least_direct_gap_eV": 3.32, "density_g_per_cm3": 4.08, "volume_Å3_per_atom": 13.48, "magnetic_order": "ferromagnetic", "kind_of_order_is_decided_in_this_method": false, "net_moment_μB_per_formula_unit": 3.0, "dimensions_of_bonding": 3, "is_polar": false, "nearest_neighbours_Å": {"Cr–F": 1.92, "Mg–F": 1.99, "Ag–F": 2.46}, "neighbours": {"Ag": "6 F at 2.46 Å [AgF₆ octahedron, angles 85 to 95°]", "Mg": "6 F at 1.99 Å [MgF₆ octahedron, angles 78 to 95°]", "Cr": "6 F at 1.92 Å [CrF₆ octahedron, angles 81 to 93°]", "F": "1 Cr at 1.92 Å, 1 Mg at 1.99 Å and 1 Ag at 2.46 Å"}, "shortest_distances_of_other_pairs_Å": {"Mg–Cr": 3.01, "Ag–Mg": 3.96, "Ag–Cr": 3.96}, "lowest_mixture_of_other_formulas": [{"formula": "Ag2MgCrF7", "space_group": "Imma", "share_of_atoms": 0.611, "formation_energy_eV_per_atom": -2.614, "structure_is_by_analogy": true}, {"formula": "CrF3", "space_group": "R-3c", "share_of_atoms": 0.222, "formation_energy_eV_per_atom": -3.044, "structure_is_from": "the Materials Project"}, {"formula": "MgF2", "space_group": "P4_2/mnm", "share_of_atoms": 0.167, "formation_energy_eV_per_atom": -3.849, "structure_is_from": "the Materials Project"}], "energy_above_that_mixture_meV_per_atom": 32}, "notes_on_the_results": {"notes": ["The lowest orders that were compared lie within 1 meV per magnetic atom of each other, so in this method the crystal would order only below about 10 K, if at all, unless other pairs of spins couple more strongly.", "Through its 6 F, Ag shares corners with 6 Mg and 6 Cr. Through its 6 F, Mg shares edges with 3 Cr, and corners with 6 Ag. Through its 6 F, Cr shares edges with 3 Mg, and corners with 6 Ag.", "The magnetic order is undecided, since the lowest states are too close to rank with confidence.", "The gap depends on the order: in r²SCAN+U and on the same k-points, another state, with opposed spins and no net moment, has a gap that is 0.12 eV wider.", "Occupations of the d shells' natural orbitals, out of 1 for each spin, with U = 1 eV on Cr: Cr, majority 0.97 × 3, 0.24 × 2 and minority 0.20 × 2, 0.09 × 2, 0.08.", "The band gap is indirect, from Γ to a point near k = (0.45, −0.23, 0.34). Both edges of the gap belong to the majority spin. The least direct gap within one spin lies at M. Here k is in the reciprocal axes of the conventional cell."]}, "run_times": {"relaxation_and_ground_state": ["The learned potential PET-OMat, first guess at the structure, which DFT may not use (18 atoms): 12 s on 4 vCPUs (AMD EPYC).", "r²SCAN+U single point, 6 runs (18 atoms): from 10 s (48 k-points, light settings) to 23 s (96 k-points, spin-polarised, light settings) on 4 vCPUs (AMD EPYC), summing to 94 s.", "r²SCAN+U single point, 6 runs (spin-polarised): from 11 s (36 atoms, 50 k-points, light settings) to 34 s (36 atoms, 48 k-points, light settings) on 16 vCPUs (AMD EPYC), summing to 1.7 min.", "r²SCAN+U relaxation (18 atoms, 48 k-points, spin-polarised, 7 steps): 11 s on 16 vCPUs (AMD EPYC).", "r²SCAN+U single point with band energies, 3 runs (18 atoms, 196 k-points, spin-polarised): from 13 s (bands at 34 k-points) to 17 s (bands at 37 k-points) on 16 vCPUs (AMD EPYC), summing to 44 s.", "Together these used 49 vCPU-minutes."]}}